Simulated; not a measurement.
{"formula": "Cu6Au5In", "space_group": "Cmmm", "property": "Bader charges", "method": {"name": "r²SCAN, with Bader's analysis of the density", "program": "our DFT code", "known_error": "In our tests on over 100 crystals, our DFT code's and VASP's mean charges of an element differed by 0.01 e in the median, and by about 0.3 e at most, in perchlorates, where our DFT code's match a calculation with all the electrons."}, "notes": ["Sites are numbered by element in the order of the structure's list, and are given only where an element's atoms differ by 0.05 e or more.", "A Bader charge is not an oxidation state: in a salt it's usually smaller, and in an alloy it also counts how the atoms share the space.", "Our own script averages the atoms' charges, and gives any maximum of the density on a bond between two like atoms of a non-metal or metalloid to those atoms.", "Electrons between the atoms, as in an electride, count as an atom's unless the density has a maximum there.", "The values leave out spin–orbit coupling."], "structure": {"cell": {"a": 4.073, "b": 12.233, "c": 7.133}, "sites": [["Cu", "4k", 0, 0, 0.2427], ["Cu", "8n", 0, 0.3307, 0.2471], ["Au", "2b", 0.5, 0, 0], ["Au", "4i", 0, 0.1666, 0], ["Au", "4j", 0, 0.165, 0.5], ["In", "2c", 0.5, 0, 0.5]], "relaxed_in": "r²SCAN", "starting_structure": "a calculated one from the Alexandria database"}, "values": {"mean_charges_e": {"Cu": 0.27, "Au": -0.45, "In": 0.61}, "charges_of_unlike_sites_e": {"Cu1": 0.23, "Cu2": 0.29, "Au1": -0.4, "Au2": -0.38, "Au3": -0.55}, "mean_basin_volumes_Å3": {"Cu": 11.5, "Au": 18.6, "In": 15.7}}, "ground_state": {"method": "r²SCAN", "program": "our DFT code", "energy_above_hull_meV_per_atom": 30, "magnetic_order": "none"}, "notes_on_the_results": {"notes": ["The remaining notes are on the crystal's structure and ground state.", "The crystal's relaxation began in space group P2/m with 12 atoms in the primitive cell, and ended within 0.03 Å of the higher symmetry of space group Cmmm."]}, "run_times": {"this_property": ["Our DFT code, r²SCAN single point with Bader charges (12 atoms, 480 k-points): 59 s on 4 vCPUs (AMD EPYC)."]}}